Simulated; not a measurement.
{"formula": "GaBr2", "space_group": "Pnna", "property": "surface energy and band edges", "of": {"face": "(1 0 0)", "termination": "Ga, with half a plane of Br at 1.08 Å and 2 Br at 2.30 Å beneath it as cut"}, "method": {"name": "r²SCAN+rVV10 on a slab, with HSE06 for the band edges that are marked so", "program": "dft", "known_error": "In our tests on ten faces, ionisation energies were on average 0.4 eV off in HSE06 and 0.8 in r²SCAN, and up to 1.1 and 1.7 too low (MgO), and seven faces' affinities 0.3 and 0.4 eV off on average, and up to 0.9 and 1.2; the surface energy is untested."}, "notes": ["The cut isn't flat, but goes round some atoms.", "The cut breaks 12.3 Ga–Br (3.37 to 3.42 Å) bonds per nm², for the two new faces together.", "The slab is bare and stoichiometric. A learned potential (PET-OMat) chose its cut and starting positions, from which r²SCAN+rVV10 relaxed it, with its middle held. A reconstruction may have been missed.", "The remaining notes are on the crystal's structure and ground state.", "The gap of a halide in r²SCAN+rVV10 is typically 25 to 35% too narrow, by our tests."], "caution": "The crystal's structure or ground state is in some doubt; see the notes after the results.", "structure": {"cell": {"a": 7.51, "b": 9.819, "c": 9.962}, "sites": [["Ga", "4c", 0.25, 0, 0.1808], ["Ga", "4d", 0.6422, 0.25, 0.25], ["Br", "8e", 0.0013, 0.0458, 0.3153], ["Br", "8e", 0.1635, 0.6859, 0.4512]], "relaxed_in": "r²SCAN+rVV10", "starting_structure": "a calculated one from the Materials Project", "slab": {"atoms": 72, "thickness_A": 22.5, "surface_cell": {"a": 9.82, "b": 9.96, "gamma": 90.0}}}, "values": {"surface_energy_J_per_m2": 0.16, "ionisation_energy_eV": 6.3, "electron_affinity_eV": 3.19, "ionisation_energy_hse06_eV": 6.52, "electron_affinity_hse06_eV": 2.82, "gap_at_face_eV": 3.12, "tensile_surface_stress_averaged_over_directions_N_per_m": 0.0, "outer_atoms_move_out_from_slab_middle_A": {"Ga": -0.23}}, "ground_state": {"method": "r²SCAN+rVV10", "program": "dft", "energy_above_hull_meV_per_atom": 21, "magnetic_order": "none"}, "notes_on_the_results": {"notes": ["The remaining notes are on the crystal's structure and ground state.", "The crystal lies 21 meV per atom above another structure of this formula, one from Alexandria in space group C2/m."]}, "run_times": {"this_property": ["The learned potential PET-OMat, first guess at the structure, which DFT may not use (24 atoms): 12 s on 4 vCPUs (AMD EPYC).", "The learned potential PET-OMat, screening and relaxations of candidate slabs, 3 runs (at most 128 atoms): from 94 s (1 face) to 6.6 min (14 faces) on 16 vCPUs, summing to 10 min.", "r²SCAN+rVV10 relaxation in a fixed cell, 6 runs (cell with vacuum): from 30 s (72 atoms, 6 k-points, 4 steps) to 48 s (48 atoms, 4 k-points, 6 steps) on 16 vCPUs (AMD EPYC), summing to 3.7 min.", "r²SCAN+rVV10 single point, 10 runs: from 9 s (24 atoms, 36 k-points) to 32 s (72 atoms, 6 k-points, cell with vacuum) on 16 vCPUs (AMD EPYC), summing to 3.2 min.", "r²SCAN+rVV10 single point, 2 runs (24 atoms): 17 s (3×3×3 k-mesh) and 21 s (30 k-points) on 4 vCPUs (AMD EPYC).", "r²SCAN+rVV10 single point with band energies, 4 runs: from 7 s (24 atoms, 3×3×3 k-mesh, bands at 1 k-point) to 96 s (72 atoms, 9 k-points, bands at 14 k-points, cell with vacuum) on 16 vCPUs (AMD EPYC), summing to 4.0 min.", "r²SCAN+rVV10 single point with band energies (24 atoms, 8 k-points, bands at 1 k-point): 11 s on 4 vCPUs (AMD EPYC).", "HSE06 single point with band energies (24 atoms, 8 k-points, bands at 3 k-points): 18 s on 32 vCPUs (AMD EPYC).", "HSE06 single point, 3 runs (48 atoms, cell with vacuum): from 58 s (2 k-points) to 94 s (4 k-points) on 16 vCPUs (AMD EPYC), summing to 3.7 min.", "Together these used 6.8 vCPU-hours.", "These runs were for 3 cuts of its faces together."]}}